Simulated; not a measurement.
{"formula": "UO2(HSO4)2", "space_group": "P2_1/c", "property": "spin–orbit splittings at the band edges", "method": {"name": "r²SCAN with spin–orbit coupling", "program": "dft", "known_error": "In our tests on 11 semiconductors with no atom heavier than tellurium, r²SCAN's split-off energies were typically 5% under the measured ones (in Carrier and Wei, arXiv:cond-mat/0403409), while its gaps are usually too narrow, and its spin splittings have had only one test against measurement (Sakano et al., arXiv:1205.3005)."}, "notes": ["The bands, and so the gap, were made self-consistent with spin–orbit coupling, with no atom moved.", "The crystal has an inversion, which with time reversal keeps every level twofold, so no band's spins are split.", "Coordinates of k are in the reciprocal axes of the conventional cell.", "The remaining notes are on the crystal's structure and ground state.", "Where empty 5f levels set the gap, that in r²SCAN can be far narrower than a hybrid functional's, and we haven't tested it against measurement.", "With spin–orbit coupling a gap in r²SCAN is usually too narrow, so it needn't be nearer the real one than the gap without."], "caution": "The crystal's structure or ground state is in some doubt; see the notes after the results.", "values": {"r²SCAN_gap_without_the_coupling_eV": 2.89, "r²SCAN_gap_with_the_coupling_eV": 2.44, "valence_top_at": "zone-boundary point k = (0.5, 0.5, −0.5)", "conduction_bottom_at": "Γ", "valence_spin_splitting_meV": 0, "valence_spin_splitting_coefficient_α_eV_Å": 0, "conduction_spin_splitting_meV": 0, "conduction_spin_splitting_coefficient_α_eV_Å": 0}, "structure": {"cell": {"a": 7.944, "b": 8.185, "c": 13.395, "beta": 110.38}, "sites": [["U", "4e", 0.1822, 0.2205, 0.4175], ["H", "4e", 0.2414, 0.6983, 0.38], ["H", "4e", 0.4766, 0.5637, 0.2713], ["S", "4e", 0.0251, 0.1242, 0.133], ["S", "4e", 0.4644, 0.6013, 0.8394], ["O", "4e", -0.0071, 0.0456, 0.8385], ["O", "4e", 0.004, 0.5924, 0.1035], ["O", "4e", 0.1165, 0.222, 0.2276], ["O", "4e", 0.114, 0.1373, 0.0551], ["O", "4e", 0.1636, 0.6963, 0.4245], ["O", "4e", 0.3501, 0.0036, 0.3769], ["O", "4e", 0.3494, 0.0946, 0.5876], ["O", "4e", 0.367, 0.15, 0.937], ["O", "4e", 0.3908, 0.7337, 0.3178], ["O", "4e", 0.46, 0.5404, 0.7293]], "relaxed_in": "r²SCAN", "starting_structure": "a calculated one from the Materials Project"}, "ground_state": {"method": "r²SCAN", "program": "dft", "energy_above_hull_meV_per_atom": 0, "magnetic_order": "none"}, "notes_on_the_results": {"notes": ["Without the coupling, neither edge is a threefold level that lies clear of the other bands, so no split-off energy is given.", "The remaining notes are on the crystal's structure and ground state.", "The ground state's band edges weren't searched for again with spin–orbit coupling, so its gap with that may be too wide."]}, "run_times": {"this_property": ["r²SCAN+SOC single point with band energies (60 atoms, 12 k-points, with a search for the band edges over many further k-points): 52 s on 16 vCPUs (AMD EPYC)."]}}